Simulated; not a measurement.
{"formula": "GaRhO3", "space_group": "R-3", "property": "infrared spectrum", "method": {"name": "r²SCAN, from the harmonic vibrations at Γ and the Born charges", "program": "dft", "known_error": "In our tests of r²SCAN on 200 measured infrared and Raman lines of 41 crystals, half of the frequencies were within 1.6% and nine in ten within 7%, soft ones worst, but no intensity was compared with a measurement."}, "notes": ["By symmetry, the optical modes are 5Ag + 5Eg, seen in Raman spectra alone; and 4Au + 4Eu, seen in infrared spectra alone.", "Only a few kinds of bond are examined in naming a mode's motion, so it may also stretch others.", "The lines are at their harmonic, transverse frequencies. Stability away from Γ wasn't calculated. Intensities are areas, averaged over directions and for a mole of the formula as it's written. A relative one has the largest as 100, and is null where symmetry forbids the line. Brackets give the direction of the field that is absorbed. Only the main shares of the kinetic energy are given.", "The remaining notes are on the crystal's structure and ground state.", "In our tests on compounds of Rh, Ir, Pd, Pt or Au with oxygen or a halogen, the gap in r²SCAN was typically 30 to 50% narrower than HSE06's, which may itself be too wide."], "structure": {"cell": {"a": 5.081, "c": 13.67}, "sites": [["Ga", "6c", 0, 0, 0.1418], ["Rh", "6c", 0, 0, 0.345], ["O", "18f", 0.0027, 0.3031, 0.7531]], "relaxed_in": "r²SCAN", "starting_structure": "a calculated one from the Alexandria database"}, "values": {"infrared_active_lines": 8, "strongest_line_cm-1": 530, "its_intensity_km_per_mol": 1604, "total_intensity_km_per_mol": 3431, "highest_polar_longitudinal_frequency_cm-1": 673, "lines": [{"frequency_cm-1": 173, "symmetry": "Ag", "relative_intensity": null, "raman_active": true, "kinetic_energy": "Ga 91%"}, {"frequency_cm-1": 216, "symmetry": "Eu (⊥ c)", "relative_intensity": 10, "raman_active": false, "kinetic_energy": "Ga 62%, Rh 32%"}, {"frequency_cm-1": 241, "symmetry": "Eg", "relative_intensity": null, "raman_active": true, "kinetic_energy": "Ga 84%"}, {"frequency_cm-1": 249, "symmetry": "Ag", "relative_intensity": null, "raman_active": true, "kinetic_energy": "Rh 83%"}, {"frequency_cm-1": 271, "symmetry": "Au (∥ c)", "relative_intensity": 25, "raman_active": false, "kinetic_energy": "Ga 67%, O 17%, Rh 16%", "motion": "stretches Ga–O"}, {"frequency_cm-1": 294, "symmetry": "Eg", "relative_intensity": null, "raman_active": true, "kinetic_energy": "Rh 68%, O 28%"}, {"frequency_cm-1": 376, "symmetry": "Eg", "relative_intensity": null, "raman_active": true, "kinetic_energy": "O 70%, Rh 20%"}, {"frequency_cm-1": 386, "symmetry": "Eu (⊥ c)", "relative_intensity": 8, "raman_active": false, "kinetic_energy": "O 97%", "motion": "stretches Ga–O"}, {"frequency_cm-1": 403, "symmetry": "Au (∥ c)", "relative_intensity": 11, "raman_active": false, "kinetic_energy": "O 71%, Rh 28%"}, {"frequency_cm-1": 465, "symmetry": "Ag", "relative_intensity": null, "raman_active": true, "kinetic_energy": "O 96%"}, {"frequency_cm-1": 478, "symmetry": "Au (∥ c)", "relative_intensity": 39, "raman_active": false, "kinetic_energy": "O 92%", "motion": "stretches Rh–O and Ga–O"}, {"frequency_cm-1": 518, "symmetry": "Ag", "relative_intensity": null, "raman_active": true, "kinetic_energy": "O 95%", "motion": "stretches Rh–O and Ga–O"}, {"frequency_cm-1": 530, "symmetry": "Eu (⊥ c)", "relative_intensity": 100, "raman_active": false, "kinetic_energy": "O 80%, Rh 17%", "motion": "stretches Rh–O"}, {"frequency_cm-1": 541, "symmetry": "Eg", "relative_intensity": null, "raman_active": true, "kinetic_energy": "O 98%", "motion": "stretches Rh–O"}, {"frequency_cm-1": 609, "symmetry": "Eu (⊥ c)", "relative_intensity": 17, "raman_active": false, "kinetic_energy": "O 97%", "motion": "stretches Rh–O and Ga–O"}, {"frequency_cm-1": 611, "symmetry": "Au (∥ c)", "relative_intensity": 4, "raman_active": false, "kinetic_energy": "O 99%", "motion": "stretches Rh–O and Ga–O"}, {"frequency_cm-1": 615, "symmetry": "Eg", "relative_intensity": null, "raman_active": true, "kinetic_energy": "O 97%", "motion": "stretches Rh–O and Ga–O"}, {"frequency_cm-1": 676, "symmetry": "Ag", "relative_intensity": null, "raman_active": true, "kinetic_energy": "O 99%", "motion": "stretches Rh–O and Ga–O"}]}, "ground_state": {"method": "r²SCAN", "program": "dft", "energy_above_hull_meV_per_atom": 70, "magnetic_order": "none"}, "notes_on_the_results": {"notes": ["The Born charges, as means over directions and each element's atoms, are 3.64 for Ga, 2.59 for Rh and −2.08 for O. A line's dipole needn't follow from the mean Born charges, since their principal values run from −2.87 to −1.10 for O.", "The remaining notes are on the crystal's structure and ground state.", "The crystal lies 70 meV per atom above another structure of this formula, one from our own calculations in space group P6_3/mmc."]}, "run_times": {"this_property": ["r²SCAN DFPT Γ-point phonons, permittivity and Born charges with their ground state (10 atoms, 162 k-points, further k-points of its own for the field's response): 27 s on 16 vCPUs (Intel Xeon)."]}}